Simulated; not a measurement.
{"formula": "V5Ir4Pt", "space_group": "P4/mmm", "property": "plasma frequency and Fermi velocity", "method": {"name": "r²SCAN", "program": "The DFT code and BoltzTraP2 26.3.1", "known_error": "In our tests on 28 metals, its plasma frequencies missed the measured ones by 13% in the median and were mostly too high, most of all in the magnets Fe and FeSn, at 1.7 and 2.6 times the measured."}, "notes": ["BoltzTraP2 interpolated the bands from 513 irreducible k-points. The sums over the Fermi surface are at 300 K, without spin–orbit coupling. The plasma frequency is Drude's, unscreened. All electrons are taken to have one mean free path λ, which isn't calculated. Correlations that make electrons heavier are left out.", "These are the figures of the magnetic order that is given, and can change much with that order."], "caution": "The crystal's structure or ground state is in some doubt; see the notes after the results.", "structure": {"cell": {"a": 2.732, "c": 18.444}, "sites": [["V", "1a", 0, 0, 0], ["V", "2g", 0, 0, 0.198], ["V", "2g", 0, 0, 0.3951], ["Ir", "2h", 0.5, 0.5, 0.0987], ["Ir", "2h", 0.5, 0.5, 0.2963], ["Pt", "1d", 0.5, 0.5, 0.5]], "relaxed_in": "r²SCAN", "starting_structure": "a calculated one from the Alexandria database"}, "values": {"plasma_frequency_eV": 5.29, "rms_fermi_velocity_1e5_m_per_s": 3.89, "resistivity_times_mean_free_path_1e-16_ohm_m2": 7.6, "lowest_plasma_frequency_eV": 4.21, "highest_plasma_frequency_eV": 5.75, "resistivity_times_mean_free_path_along_best_axis_1e-16_ohm_m2": 6.2, "resistivity_times_mean_free_path_along_worst_axis_1e-16_ohm_m2": 13.9}, "ground_state": {"method": "r²SCAN", "program": "dft", "energy_above_hull_meV_per_atom": 48, "magnetic_order": "antiferromagnetic"}, "notes_on_the_results": {"notes": ["The plasma frequency is 5.75 eV in the ab plane and 4.21 along c, with a root mean square of 5.29. On their own k-mesh, these sums have 0.97 states per eV and atom at the Fermi level.", "The resistivity times λ is 6.20 × 10⁻¹⁶ Ω m² in the ab plane and 13.9 along c, with a harmonic mean of 7.60.", "The remaining notes are on the crystal's structure and ground state.", "DFT often gives a metal weak moments that the real one lacks, so this one's may not be real."]}, "run_times": {"this_property": ["r²SCAN single point with band energies, 11 runs (20 atoms, 324 k-points, spin-polarised): from 38 s (bands at 40 k-points) to 93 s (bands at 210 k-points) on 16 vCPUs (AMD EPYC), summing to 12 min.", "BoltzTraP2, band interpolation and Boltzmann transport, 4 runs (20 atoms, 44 bands): from 7 s (40 irreducible k-points) to 15 s (513 irreducible k-points) on 4 vCPUs (Intel Xeon), summing to 40 s.", "Together these used 3.4 vCPU-hours."]}}